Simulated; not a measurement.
{"step": "CH3NH* → CH3N* + H*", "face": "CsCl-type RuSi(110)", "about": "Part of a network of reactions for the thermal atomic layer deposition of RuSi on itself. The slab was cut from the crystal at rev-vdW-DF2's lattice (a = 2.931 Å), and is 6.3 Å thick, with its lowest 50% of atoms held and Ru and Si outermost. In rev-vdW-DF2 it had the lowest surface energy of 8 endings of 5 low-index faces that aren't polar, each in its smallest cell, at chemical potentials midway between those of the film's equilibria with its two neighbouring solids. In rev-vdW-DF2's tests of this slab with Cl, CO and an adatom, a finer k-mesh than the energies' moved an energy of adsorption by up to 0.03 eV (1.5%), a wider cell (where the site was the same) by 0.02 eV (1.1%), and more held layers by 0.04 eV (2.2%), where the percentages are of those energies' mean size. The film is taken to be this form of the crystal, though it may grow in another, or be amorphous.", "method": "Plane-wave PAW DFT in our DFT code. rev-vdW-DF2 made the structures and vibrations, from starts that learned potentials proposed, and r²SCAN+rVV10, optB88-vdW and RPBE are single points on those structures. optB88-vdW is close kin to rev-vdW-DF2, so their agreement shows little, and RPBE has no dispersion, so it binds large fragments too weakly. A star marks what is adsorbed. Each fragment is alone in its cell on a clean face, where a film that grows is crowded and rough. Energies are electronic, with no zero-point energy unless they say so. The slab is Ru32Si32, with its lowest 32 atoms held, in a cell of 0.97 nm² by 22.5 Å, with a dipole correction. Its k-mesh is 2×2 shifted for structures and 3×3 for energies, which are extrapolated from a Gaussian smearing of 0.2 eV. Each energy had a search for lower electronic states. rev-vdW-DF2's also tested for a magnet, and the other methods have spin only where it found one. Wavenumbers are with the slab held still, so by the reduced mass the stretch of a bond to one of its atoms is too low, by up to about half where that atom is much the lighter. Reactants and products are each at their lowest found, and apart, from runs that aren't among those timed here. Atoms count as bonded within 1.22 times the sum of their covalent radii plus 0.1 Å, and hollows of different stacking aren't told apart.", "search": "The learned potential PET-MAD began 18 scans and 40 guesses with the bonds half made, and refined the lowest, which it also tried at 24 other places. Another learned potential climbed from 32 copies of the lowest tops. DFT tried 3 of the lowest paths, and a lower one may exist. Moves between sites and conformers are taken to be faster than the step. One calculator jumped between all these structures, which is the likely cause of any warning on its trajectory's energy.", "known_errors": ["Against 15 barriers of small molecules on Ru, Rh, Ir and NiAl, derived from measurements (three are those of functionals that match molecular beams, one of them RPBE), the mean absolute error was 0.41 eV (46% of the mean size) in rev-vdW-DF2, 0.50 (55%) in r²SCAN+rVV10, 0.35 (39%) in optB88-vdW and 0.16 (18%) in RPBE. On average rev-vdW-DF2 put the 7 from the gas 0.56 eV (77%) too low, the 5 splittings on the surface 0.29 eV (31%) too low and the 3 recombinations 0.28 eV (22%) too high. In rev-vdW-DF2, 29 differences between them of over 0.2 eV (0.87 on average) were 58% off, and 86% had the right sign. So rev-vdW-DF2 missed our pass mark (0.2 eV and 25%, with differences under 50% off and 85% right in sign). RPBE met it. Trends between faces are barely tested. No measured case had a halogen, a precursor or a large ligand, or was on Mo or a silicide.", "A random 162 steps were searched again on PET-MAD alone, about three times as hard and from another seed. In rev-vdW-DF2 its top was over 0.1 eV lower (about 14% of a typical barrier) in 24, and that much higher in 11. Only 10 of the lower ones were converged saddles that lead to the products, and those were at most 0.5 eV lower.", "As a test of the program alone, VASP made r²SCAN+rVV10 single points on the same structures for 1099 steps of smaller fragments without spin. Its barriers differed from our DFT code's by a mean 0.004 eV (0.6% of their mean size), and by at most 0.03."], "outcome": "The top is a saddle that was converged on DFT's forces, with a negative curvature along its mode. DFT relaxations from its two sides gave the structures before and after it. Those could stop at 0.05 eV/Å, so either may be a shelf and no true minimum.", "top_above_the_reactants_eV": {"rev-vdW-DF2": 0.9, "r²SCAN+rVV10": 0.9, "optB88-vdW": 1.0, "RPBE": 1.13, "range": "0.23 eV, 23% of their mean size (0.10 eV without RPBE)"}, "reaction_energy_eV": {"rev-vdW-DF2": -0.19, "r²SCAN+rVV10": -0.22, "optB88-vdW": -0.13, "RPBE": 0.06, "range": "0.28 eV, 187% of their mean size (0.09 eV without RPBE)", "signs": "differ, but only by RPBE's"}, "rates": {"about": "By transition-state theory, at kT/h over the highest in free energy of the top and the two sides, with no tunnelling, diffusion or count of equivalent paths. Where two fragments meet, a constant is per site, and is to be multiplied by both coverages. The adsorbate's atoms vibrate harmonically on a rigid slab, with imaginary modes and those under 50 cm⁻¹ raised to that, which understates the entropy of what is loosely bound.", "°C": [200, 300, 400], "forward": {"rev-vdW-DF2_zero_point_change_to_the_top_eV": -0.17, "rev-vdW-DF2_prefactor_over_the_top_at_300_°C_per_s": "5.6e+12", "log10_rate_constant_per_s": {"rev-vdW-DF2": [4.9, 6.3, 7.3], "r²SCAN+rVV10": [4.9, 6.3, 7.3], "optB88-vdW": [3.8, 5.4, 6.6], "RPBE": [2.4, 4.3, 5.6], "range": [2.5, 2.0, 1.7], "range_without_RPBE": [1.1, 0.9, 0.7]}}, "backward": {"rev-vdW-DF2_zero_point_change_to_the_top_eV": -0.01, "rev-vdW-DF2_prefactor_over_the_top_at_300_°C_per_s": "5.5e+12", "log10_rate_constant_per_s": {"rev-vdW-DF2": [1.3, 3.3, 4.7], "r²SCAN+rVV10": [0.9, 3.0, 4.5], "optB88-vdW": [0.8, 2.9, 4.4], "RPBE": [1.5, 3.5, 4.9], "range": [0.7, 0.6, 0.5], "range_without_RPBE": [0.5, 0.4, 0.3]}}}, "in_rev-vdW-DF2": {"apart": {"CH3NH*": "N to 1 Ru and 1 Si", "CH3N*": "N to 2 Ru and 1 Si", "H*": "H to 1 Ru"}, "along_the_path": {"before": {"eV_against_the_top_on_the_structures_mesh": -0.83, "parting_N5–H6_Å": 1.02, "bonded": "N to 1 Ru and 1 Si"}, "top": {"eV_against_the_top_on_the_structures_mesh": 0.0, "parting_N5–H6_Å": 1.41, "bonded": "N to 2 Ru and 1 Si; H to 1 Ru"}, "after": {"eV_against_the_top_on_the_structures_mesh": -1.02, "parting_N5–H6_Å": 2.56, "bonded": "N to 2 Ru and 1 Si; H to 1 Ru"}}, "at_the_top": {"bonds_to_the_slab_Å": {"N5–Si(s)": [1.8], "N5–Ru(s)": [2.15, 2.26], "H6–Ru(s)": [1.68]}, "own_bonds_Å": {"C1–H2": 1.1, "C1–H3": 1.1, "C1–H4": 1.1, "C1–N5": 1.48}, "bader_charge_e": -0.84, "bader_charges_e": {"C1": 0.31, "H2": 0.02, "H3": 0.03, "H4": 0.03, "N5": -1.34, "H6": 0.1}, "work_function_eV": {"clean": 5.14, "with_it": 4.55}, "d_band_centre_of_the_bonded_atoms_when_clean_eV": -1.33, "largest_move_of_a_slab_atom_Å": 0.28, "wavenumbers_cm-1": "1088i 131 189 233 319 393 461 567 993 1094 1118 1389 1424 1432 1876 2915 2990 3014", "structure_Å": "C1 0.00 0.00 2.59; H2 0.06 0.99 3.07; H3 0.68 -0.70 3.11; H4 -1.03 -0.37 2.66; N5 0.37 0.09 1.16; H6 1.65 0.55 1.49; Si(s) -0.69 0.95 -0.02; Ru(s) 2.14 0.67 -0.12; Ru(s) 0.51 -1.64 -0.12"}}, "run_times": ["a search for a fragment's poses with the learned potential PET-MAD (70 atoms): 447 s on 16 vCPUs (Intel Xeon).", "a search for a step's saddles with the learned potential PET-MAD (70 atoms): 750 s on 16 vCPUs (AMD EPYC).", "rev-vdW-DF2 search for a saddle and its ends in our DFT code, with the learned potential PET-MAD choosing the steps, 2 runs (70 atoms): 224 to 410 s each on 16 vCPUs (AMD EPYC).", "rev-vdW-DF2 relaxation of a slab in our DFT code (64 atoms): 22 s on 16 vCPUs (AMD EPYC).", "rev-vdW-DF2 single point on a slab in our DFT code, with a search for lower electronic states, 3 runs (64 to 70 atoms): 13 to 354 s each on 16 vCPUs (AMD EPYC, Intel Xeon).", "r²SCAN+rVV10 single point on a slab in our DFT code, with a search for lower electronic states, 2 runs (64 to 70 atoms): 57 to 81 s each on 16 vCPUs (AMD EPYC).", "optB88-vdW single point on a slab in our DFT code, with a search for lower electronic states, 2 runs (64 to 70 atoms): 25 to 36 s each on 16 vCPUs (AMD EPYC).", "RPBE single point on a slab in our DFT code, with a search for lower electronic states, 2 runs (64 to 70 atoms): 15 to 34 s each on 16 vCPUs (AMD EPYC, Intel Xeon).", "searches for saddles and their ends with a learned potential, and not DFT (70 atoms): 5 s on one shared H100.", "rev-vdW-DF2 force constants of an adsorbate by finite differences in our DFT code (70 atoms): 931 s on 16 vCPUs (Intel Xeon)."]}